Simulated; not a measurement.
{"formula": "ZrO2", "space_group": "Pnma", "property": "lattice thermal conductivity", "of": {"temperature_K": 600}, "method": {"name": "the phonons' Boltzmann equation with three-phonon, four-phonon and isotope scattering, and wave-like tunnelling between branches, on forces from r²SCAN", "program": "The DFT code, phono3py 4.13 and FourPhonon 1.3, with our own scripts for the force constants", "known_error": "In our test of r²SCAN near 300 K on 7 crystals with such strongly damped phonons, it was typically a factor of 1.4 from the measured value, and mostly too low."}, "notes": ["The conductivity is a mean over directions, for the perfect lattice as it is at 0 K, whether or not that survives to this temperature.", "The force constants were fitted to the forces in 118 randomly displaced supercells, with Born charges found by perturbation theory with r²SCAN.", "The strongest bonds set the cubic forces' share, which says little of a loosely held atom.", "The carriers' medians are weighted by the heat that each mode carries, and that of the free path needn't be the product of the other two. These medians follow whichever modes still carry the heat, so more scattering can raise them.", "Branches are counted from the lowest at each wavevector.", "The phonons' mesh has 715 wavevectors, and a listed mode's share of the heat is that of all its equivalent wavevectors together. The modes nearest Γ also stand for the longer waves that the mesh misses, so their shares, and those of the lowest frequencies, depend on the mesh.", "Tunnelling between branches is in the conductivity, and is left out of the shares of the heat and of the medians.", "An element's sites are numbered in the order in which the structure lists them.", "Wavevectors q are in the reciprocal axes of the conventional cell.", "The remaining notes are on the crystal's structure and ground state.", "The gap in r²SCAN is typically 20 to 30% too narrow, by our tests."], "caution": "Some of these results are doubtful; see the notes after them.", "structure": {"cell": {"a": 10.593, "b": 3.491, "c": 3.836}, "sites": [["Zr", "4c", 0.134, 0.25, 0.086], ["O", "4c", 0.2173, 0.25, 0.595], ["O", "4c", 0.4604, 0.25, 0.7077]], "relaxed_in": "r²SCAN", "starting_structure": "a calculated one from the Open Quantum Materials Database"}, "values": {"conductivity_W_per_m_K": 6.0, "conductivity_by_axis_W_per_m_K": {"a": 5.2, "b": 7.1, "c": 5.7}, "isotopically_pure_conductivity_W_per_m_K": 6.0, "conductivity_in_100_nm_grains_W_per_m_K": 4.6, "conductivity_by_axis_within_one_100_nm_grain_W_per_m_K": {"a": 4.2, "b": 5.3, "c": 4.3}, "frequency_below_which_heat_is_carried_in_100_nm_grains_cm-1": {"50%": 115, "90%": 379}, "percent_of_heat_by_the_lowest_three_branches_in_100_nm_grains": 46, "lattice_thermal_diffusivity_mm2_per_s": 1.9, "isochoric_heat_capacity_MJ_per_m3_K": 3.23, "heat_carriers": {"median_free_path_nm": 14, "median_speed_km_per_s": 3.7, "median_lifetime_ps": 3.4, "percent_of_heat_capacity_that_carries_half_the_heat": 1.1}, "frequency_below_which_heat_is_carried_cm-1": {"50%": 90, "90%": 311}, "percent_of_heat_by_frequency_cm-1": {"0 to 50": 25, "50 to 100": 30, "100 to 150": 17, "150 to 200": 10, "200 to 250": 6, "250 to 300": 3, "300 to 350": 2, "350 to 400": 3, "400 to 450": 2, "over 450": 4}, "percent_of_heat_by_branch": {"1": 17, "2": 25, "3": 16, "4": 7, "5": 7, "6": 3, "7 to 36": 25}, "modes_that_carry_the_most_heat": [{"branch": 2, "at": "q = (0, 1/13, 0)", "equivalent_wavevectors": 2, "frequency_cm-1": 32, "speed_km_per_s": 4.2, "lifetime_ps": 99, "percent_of_heat": 5.2}, {"branch": 2, "at": "q = (0, 0, 1/11)", "equivalent_wavevectors": 2, "frequency_cm-1": 33, "speed_km_per_s": 3.9, "lifetime_ps": 68, "percent_of_heat": 3.3}, {"branch": 1, "at": "q = (1/5, 1/13, 0)", "equivalent_wavevectors": 4, "frequency_cm-1": 35, "speed_km_per_s": 3.9, "lifetime_ps": 44, "percent_of_heat": 3.1}, {"branch": 3, "at": "q = (0, 0, 1/11)", "equivalent_wavevectors": 2, "frequency_cm-1": 51, "speed_km_per_s": 6.3, "lifetime_ps": 20, "percent_of_heat": 2.5}, {"branch": 2, "at": "q = (1/5, 1/13, 1/11)", "equivalent_wavevectors": 8, "frequency_cm-1": 51, "speed_km_per_s": 4.7, "lifetime_ps": 12, "percent_of_heat": 2.4}, {"branch": 3, "at": "q = (1/5, 0, 0)", "equivalent_wavevectors": 2, "frequency_cm-1": 45, "speed_km_per_s": 6.1, "lifetime_ps": 26, "percent_of_heat": 2.3}, {"branch": 2, "at": "q = (1/5, 1/13, 0)", "equivalent_wavevectors": 4, "frequency_cm-1": 44, "speed_km_per_s": 4.5, "lifetime_ps": 22, "percent_of_heat": 2.1}, {"branch": 2, "at": "q = (1/5, 0, 1/11)", "equivalent_wavevectors": 4, "frequency_cm-1": 39, "speed_km_per_s": 4.0, "lifetime_ps": 23, "percent_of_heat": 1.9}], "heat_capacity_weighted_anharmonic_linewidth_percent_of_frequency": 4.0, "cubic_forces_at_classical_thermal_displacements_percent_of_harmonic": 17, "four_phonon_percent_of_heat_carrying_phonons_scattering": 8, "tunnelling_percent_of_conductivity": 10}, "ground_state": {"method": "r²SCAN", "program": "dft", "energy_above_hull_meV_per_atom": 21, "magnetic_order": "none"}, "notes_on_the_results": {"notes": ["The conductivity would be 8% higher without four-phonon scattering, and 1% lower in the relaxation-time approximation.", "Our own correction for the longest sound waves, which phono3py's mesh samples poorly, gives 12% of the conductivity.", "The grains' walls are taken to scatter every phonon. The conductivity in grains includes 0.58 W/(m K) of tunnelling, which was calculated again with the walls' scattering added to the modes' widths. The values by axis within one grain include tunnelling.", "Tunnelling isn't calculated again for the mean values without four-phonon scattering and with one isotope of each element, but is held at 0.58 W/(m K).", "By the fitted force constants, the lowest optical mode at Γ is 61 cm⁻¹, moving the atoms mostly along c, with 83% of its kinetic energy on Zr and 17% on O (15% on O1); and the lowest mode of the waves that double the cell, at q = (1/2, 0, 0), is 39 cm⁻¹, moving the atoms mostly along c, with 77% of its kinetic energy on Zr and 23% on O (14% on O1). Under 40 cm⁻¹ the fit can be off by tens of cm⁻¹, and can hide a weak instability. A mode can be low because its atoms are heavy, so these shares needn't show which atom is held most loosely.", "At 600 K its phonons are strongly damped. Heat then also shifts their frequencies, which is left out, and can change the value by a third or more.", "A separate calculation of its harmonic spectrum, by frozen waves, found no imaginary mode at its own wavevectors.", "The remaining notes are on the crystal's structure and ground state.", "The crystal lies 21 meV per atom above another structure of this formula, a measured one (COD 2300296) in space group P2_1/c."]}, "run_times": {"this_property": ["Drawing of randomly displaced supercells: 2 s on 4 vCPUs (Intel Xeon).", "r²SCAN single point, 64 runs: from 5 s (60 atoms, 2×2×2 k-mesh) to 16 s (48 atoms, 12 k-points) on 16 vCPUs, summing to 10 min.", "r²SCAN single point, 58 runs: from 8 s (60 atoms, 3 k-points) to 42 s (36 atoms, 16 k-points) on 4 vCPUs, summing to 20 min.", "r²SCAN DFPT permittivity and Born charges with their ground state (12 atoms, 72 k-points, further k-points of its own for the field's response): 7 s on 16 vCPUs (Intel Xeon).", "phono3py and FourPhonon, phonon Boltzmann transport with three-phonon scattering and randomly sampled four-phonon processes, after a fit of force constants to given forces (12 atoms, 715 three-phonon q-points): 3.0 min on 16 vCPUs (AMD EPYC).", "Together these used 4.9 vCPU-hours."]}}